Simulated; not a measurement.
{"formula": "Mn2PtS6", "space_group": "C2/m", "property": "effective masses", "method": {"name": "r²SCAN+rVV10 without spin–orbit coupling or phonons, as the bare bands' conductivity masses, averaged over each edge's carriers at 300 K", "program": "The DFT code and BoltzTraP2 26.3.1", "known_error": "We have no test on magnets, whose masses depend strongly on the functional."}, "notes": ["A carrier's mass is the harmonic mean over directions.", "The distance to the next band is the least at one k-point, among the states within 0.1 eV of the edge.", "Spin–orbit coupling on its heavy atoms can change the masses markedly.", "The moments are held in their order, which a real crystal may have lost at 300 K. Another order, even of nearly the same energy, can halve or double a heavy mass.", "The remaining notes are on the crystal's structure and ground state.", "Without a U, the gap in r²SCAN+rVV10 of a compound with moments on an open d shell can be several times too narrow.", "r²SCAN+rVV10 can choose the wrong magnetic order, or give one to a crystal that really has none."], "structure": {"cell": {"a": 15.04, "b": 3.42, "c": 6.907, "beta": 104.62}, "sites": [["Mn", "4i", 0.3313, 0, 0.6645], ["Pt", "2a", 0, 0, 0], ["S", "4i", 0.1639, 0, 0.0993], ["S", "4i", 0.1709, 0, 0.5698], ["S", "4i", 0.4925, 0, 0.7578]], "relaxed_in": "r²SCAN+rVV10", "starting_structure": "a calculated one from the Alexandria database"}, "values": {"electron_mass_mₑ": 1.3, "electron_masses_by_direction_mₑ": {"along b": 0.58, "at 5° from a": 2.2, "at 5° from the normal to the ab plane": 10}, "electron_mass_within_layers_mₑ": 1.0, "electron_density_of_states_mass_mₑ": 4.1, "effective_density_of_conduction_states_at_300_K_per_cm3": 2.1e+20, "distance_to_the_next_conduction_band_of_its_spin_eV": 0.06, "hole_mass_mₑ": 1.7, "hole_masses_by_direction_mₑ": {"at 5° from c": 0.92, "along b": 2.1, "at 5° from the normal to the bc plane": 4.4}, "hole_mass_within_layers_mₑ": 1.9, "hole_density_of_states_mass_mₑ": 5.2, "effective_density_of_valence_states_at_300_K_per_cm3": 3e+20, "distance_to_the_next_valence_band_of_its_spin_eV": 0.06}, "ground_state": {"method": "r²SCAN+rVV10", "program": "dft", "energy_above_hull_meV_per_atom": 20, "magnetic_order": "antiferromagnetic"}, "notes_on_the_results": {"notes": ["The magnetic cell is twice as large as the crystal's primitive cell. That folds the bands, so the next band can be the same one, brought from another wavevector."]}, "run_times": {"this_property": ["r²SCAN+rVV10 single point with band energies, 7 runs (18 atoms, 144 k-points, spin-polarised): from 14 s (bands at 1 k-point) to 54 s (bands at 320 k-points) on 16 vCPUs (AMD EPYC), summing to 3.8 min.", "BoltzTraP2, band interpolation and Boltzmann transport (18 atoms, 20 bands, 563 irreducible k-points): 25 s on 4 vCPUs (AMD EPYC).", "Together these used 63 vCPU-minutes."]}}